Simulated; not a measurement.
{"formula": "NiAu2(NH3)2(CN)4", "space_group": "C2/c", "property": "lattice thermal conductivity", "of": {"temperature_K": 300}, "method": {"name": "the phonons' Boltzmann equation with three-phonon, four-phonon and isotope scattering but none by spins, and wave-like tunnelling between branches, on forces from r²SCAN+rVV10", "program": "The DFT code, phono3py 4.13 and FourPhonon 1.3, with our own scripts for the force constants", "known_error": "In our tests near 300 K, some in PBEsol, crystals that were too anharmonic for this method or had imaginary modes came out at 0.3 to 4 times the measured value."}, "notes": ["The forces are those of the antiferromagnetic state that was calculated, at 0 K. Heat that the spins carry is left out, and so is their scattering of phonons. That scattering would lower the lattice's part, above all where the spins are disordered. In our test at 300 K, MnF₂, MnO and MnTe, and NiO and Fe₂O₃ with a U, came out at 0.7 to 1.4 times their measured conductivities, but Cr₂O₃ at 3.4 times.", "An element's sites are numbered in the order in which the structure lists them.", "Wavevectors q are in the reciprocal axes of the conventional cell.", "The values leave out spin–orbit coupling.", "The remaining notes are on the crystal's structure and ground state.", "Without a U, the gap in r²SCAN+rVV10 of a compound with moments on an open d shell can be several times too narrow.", "With spin–orbit coupling a gap in r²SCAN+rVV10 is usually too narrow, so it needn't be nearer the real one than the gap without.", "r²SCAN+rVV10 can choose the wrong magnetic order, or give one to a crystal that really has none."], "caution": "Some of these results are doubtful; see the notes after them.", "values": {"conductivity_W_per_m_K": null}, "structure": {"cell": {"a": 17.546, "b": 10.155, "c": 6.017, "beta": 109.64}, "sites": [["Ni", "4c", 0.25, 0.25, 0], ["Au", "4a", 0, 0, 0], ["Au", "4e", 0, 0.289, 0.25], ["C", "8f", 0.0995, 0.2934, 0.5281], ["C", "8f", 0.1085, 0.0756, 0.0521], ["N", "8f", 0.1587, 0.2931, 0.6901], ["N", "8f", 0.1706, 0.1228, 0.0714], ["N", "8f", 0.2081, 0.3931, 0.1793], ["H", "8f", 0.1519, 0.4256, 0.0838], ["H", "8f", 0.2038, 0.353, 0.3294], ["H", "8f", 0.2447, 0.4733, 0.2281]], "relaxed_in": "r²SCAN+rVV10", "starting_structure": "a measured one from the Crystallography Open Database"}, "ground_state": {"method": "r²SCAN+rVV10", "program": "dft", "energy_above_hull_meV_per_atom": 177, "magnetic_order": "antiferromagnetic", "kind_of_order_is_decided_in_this_method": false}, "notes_on_the_results": {"notes": ["The conductivity isn't settled, since the calculation gives its phonons a mean width of 74.1% of their frequencies, counting none as over 100%, which is too wide for the method, whose limit is 8%. That width may be the method's error, since the crystal has stiff bonds, with phonons up to 3559 cm⁻¹, and where such bonds swing, as in a molecular ion, this method can overstate four-phonon scattering. Without four-phonon scattering, whose calculated rates are unsure once they are so high, the mean width would be 3.0%. The fitted force constants give no imaginary phonon.", "The solution itself came to 1.79 W/(m K), as a mean over directions. That and the figures below may be far off, and count as no values. In our tests, crystals that were too anharmonic mostly came out at 0.4 to 0.9 times their measured conductivities, but CuI at 4 times. The force constants were fitted to the forces in 70 randomly displaced supercells, with Born charges found by perturbation theory with PBEsol+U, on the crystal as relaxed in that, with a U of 6.2 eV on Ni.", "By direction, the solution came to 2.00 W/(m K) along a, 1.22 along b and 1.75 along c, and its principal values are 1.22, 1.47 and 2.69. The lowest lies along b.", "The heat capacity is 1.88 MJ/(m³ K). In displacements as large as classical thermal motion's, the cubic forces are 17% of the harmonic ones. The strongest bonds set that figure, which says little of a loosely held atom. Over all the modes, most of which carry little heat, the phonons' widths are on average 74.1% of their frequencies, and would be 3.0% without four-phonon scattering. Four-phonon collisions make 76% of the scattering of those that carry the heat.", "Half of the heat is carried by phonons below 32 cm⁻¹, and nine tenths below 477, in a spectrum that reaches 3559 and whose widest gap runs from 2228 to 3427. Half is carried by free paths of over 0.73 nm, in modes that hold 0.88% of the heat capacity. Half is carried by phonons that are faster than 1.5 km/s, and half by those that live longer than 0.53 ps. These medians follow whichever modes still carry the heat, so more scattering can raise them. Those figures are of the mean over directions. In the worst one, half of the heat is carried by modes that hold 0.46% of the heat capacity, and the carriers' velocities have a median component that way of 0.80 km/s, and their lifetimes a median of 0.38 ps. In the best, those are 0.60%, 1.5 km/s and 0.46 ps.", "By frequency, in steps of 100 cm⁻¹ from zero, the shares of the heat are 81, 1, 2, 2, 7 and 6%. By branch, counted from the lowest at each wavevector, the first 6 carry 11, 36, 3, 2, 4 and 1%, and the other 108 together 43%.", "These are the 8 modes with the largest shares of the heat on this mesh of 126 wavevectors, each with its number of equivalent wavevectors, its frequency, speed and lifetime, and their joint share: branch 2 at q = (1/3, 0, −1/7), ×2, 15 cm⁻¹, 2.8 km/s, 4.9 ps, 16.4%; branch 2 at q = (0, 0, 1/7), ×2, 14 cm⁻¹, 1.5 km/s, 7.0 ps, 6.6%; branch 2 at q = (1/3, 1/3, −1/7), ×4, 17 cm⁻¹, 2.3 km/s, 1.4 ps, 6.5%; branch 1 at q = (0, 0, 1/7), ×2, 9 cm⁻¹, 1.1 km/s, 4.3 ps, 2.4%; branch 1 at q = (0, 1/3, 1/7), ×4, 20 cm⁻¹, 1.2 km/s, 1.4 ps, 1.8%; branch 2 at q = (1/3, 0, 0), ×2, 15 cm⁻¹, 2.0 km/s, 1.2 ps, 1.7%; branch 8 at q = (1/3, 2/3, −2/7), ×4, 52 cm⁻¹, 2.3 km/s, 0.56 ps, 1.6%; branch 12 at q = (0, 0, 1/7), ×2, 69 cm⁻¹, 4.6 km/s, 0.22 ps, 1.4%. The modes nearest Γ also stand for the longer waves that the mesh misses, so their shares, and those of the lowest frequencies, depend on the mesh. The four-phonon rates are sampled at random, so the lifetime and share of a mode that is scattered mostly that way can be far off.", "It would be 51% higher without four-phonon scattering, the same with one isotope of each element, and the same by relaxation times. Tunnelling between modes gives 97% of it, or 1.7 W/(m K), which is left out of the shares of the heat above. In grains of 100 nm, whose walls scatter every phonon, it is 1.79 W/(m K), or 100% as much. That includes 1.7 W/(m K) of tunnelling, which was calculated again with the walls' scattering added to the modes' widths. Of the heat in those grains, tunnelling aside, half is carried below 35 cm⁻¹ and nine tenths below 477, and the lowest three branches carry 48%. With tunnelling, the conductivity within such a grain is 2.00 W/(m K) along a, 1.22 along b and 1.75 along c. Tunnelling isn't calculated again for the mean values without four-phonon scattering and with one isotope of each element, but is held at 1.7 W/(m K).", "By the fitted force constants, the lowest optical mode at Γ is 33 cm⁻¹, moving the atoms mostly along b, with 87% of its kinetic energy on Au (87% on Au2); and the lowest mode of the waves that double the cell, at q = (1/2, 1/2, 0), is 16 cm⁻¹, with 73% of its kinetic energy on Au (41% on Au1 and 32% on Au2) and 11% on N. Under 40 cm⁻¹ the fit can be off by tens of cm⁻¹, and can hide a weak instability. A mode can be low because its atoms are heavy, so these shares needn't show which atom is held most loosely.", "At 300 K its phonons are strongly damped. Heat then also shifts their frequencies, which is left out, and can change the value by a third or more. The widths and the four-phonon share may be too high, and the conductivity too low, since the crystal has stiff bonds, with phonons up to 3559 cm⁻¹, and where such bonds swing, as in a molecular ion, this method can overstate four-phonon scattering. Hydrogen's zero-point motion is large, and its effect on the force constants is left out. In our test, r²SCAN gave LiH 1.5 times its measured conductivity, and NaH 3 times a pressed pellet's.", "In its harmonic spectrum, by frozen waves, a mode at Γ or on the zone's boundary is too soft, beside the calculation's noise, to be sure of its frequency or that it's real.", "The remaining notes are on the crystal's structure and ground state.", "Its volume ends 5% smaller than in the measured structure from which it began.", "The magnetic order is undecided, since the lowest states are too close to rank with confidence.", "The gap depends on the order: in r²SCAN+rVV10 and on the same k-points, another state, with a net moment of 2.0 μB per formula unit, has a gap that is 0.06 eV narrower."]}, "run_times": {"this_property": ["Drawing of randomly displaced supercells: 5 s on 4 vCPUs (AMD EPYC).", "r²SCAN+rVV10 single point, 74 runs (spin-polarised): from 12 s (114 atoms, 3 k-points) to 3.5 min (190 atoms, 12 k-points) on 16 vCPUs, summing to 62 min.", "PBEsol+U single point, 2 runs (38 atoms, spin-polarised): 19 s (72 k-points) and 24 s (24 k-points) on 16 vCPUs.", "PBEsol+U relaxation (38 atoms, 24 k-points, spin-polarised, 8 steps): 16 s on 16 vCPUs (AMD EPYC).", "PBEsol+U single point with band energies, 2 runs (38 atoms, 72 k-points, spin-polarised): 20 s (bands at 22 k-points) and 29 s (bands at 55 k-points) on 16 vCPUs (AMD EPYC).", "PBEsol+U DFPT permittivity and Born charges with their ground state (38 atoms, 36 k-points, 80-point k-mesh for the density and further k-points of its own for the field's response, spin-polarised): 7.7 min on 16 vCPUs (AMD EPYC).", "phono3py and FourPhonon, phonon Boltzmann transport with three-phonon scattering and randomly sampled four-phonon processes, after a fit of force constants to given forces (38 atoms, 126 three-phonon q-points): 17 min on 16 vCPUs (Intel Xeon).", "Together these used 24 vCPU-hours."]}}